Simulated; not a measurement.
{"material": "amorphous Ta₅₂Ge₂₆Ti₂₂ oxide", "nominal_atomic_percent": {"Ge": 7.98, "O": 69.33, "Ta": 15.95, "Ti": 6.75}, "how_its_cells_were_made": "The learned potential PET-MAD-S 1.6 cooled 6 melts of about 100 atoms (starting temperature 3600 to 4300 K) at 79 to 94 K/ps, with its pressure corrected to DFT's, to 45% of their starting temperature, and then to 300 K in a few ps. VASP, in r²SCAN+rVV10 without spin, then relaxed each glass's atoms and volume at 0 K. Springs kept the hot anions from pairing. So fast a quench leaves more disorder than a real glass has, and the composition may really crystallise or unmix.", "cell": "Number 6 of 6. One cell's values scatter about the glass's.", "atoms_in_the_cell": {"Ge": 8, "O": 70, "Ta": 16, "Ti": 7}, "structure": {"method": "A learned potential's quench, last relaxed in r²SCAN+rVV10 by our DFT code.", "cubic_cell_side_angstrom": 10.867, "positions_angstrom": {"Ge": [[4.2, 7.47, 9.04], [4.91, 4.8, 7.51], [9.47, 5.52, 3.72], [0.1, 1.94, 3.92], [9.78, 8.55, 2.81], [7.41, 1.84, 6.85], [7.52, 3.52, 0.79], [4.58, 2.36, 5.56]], "O": [[7.0, 9.66, 5.15], [5.13, 0.7, 10.04], [6.61, 0.32, 2.8], [8.16, 5.13, 4.79], [6.94, 1.92, 0.84], [4.68, 6.51, 7.65], [2.9, 7.71, 2.46], [3.99, 4.1, 6.24], [1.9, 8.64, 10.65], [0.44, 0.47, 4.81], [9.92, 4.12, 2.8], [5.27, 9.67, 7.67], [9.46, 7.41, 6.27], [1.99, 7.11, 5.46], [4.13, 1.35, 1.84], [6.58, 8.18, 2.78], [7.27, 4.43, 2.3], [7.05, 7.32, 6.01], [3.87, 0.96, 7.64], [6.61, 4.81, 7.16], [0.34, 6.91, 8.58], [4.46, 8.76, 4.99], [7.36, 0.73, 8.19], [2.91, 8.4, 8.33], [9.51, 10.38, 6.71], [2.71, 4.94, 4.07], [5.47, 3.12, 4.21], [4.4, 4.55, 1.97], [7.73, 8.98, 8.13], [5.55, 6.49, 0.89], [0.07, 6.02, 4.58], [2.37, 10.27, 6.1], [7.83, 1.23, 5.28], [0.27, 3.2, 5.17], [5.81, 2.48, 6.86], [9.44, 1.4, 3.21], [10.06, 8.89, 9.63], [5.07, 9.57, 1.18], [2.11, 2.65, 8.6], [1.4, 4.88, 6.88], [9.26, 9.35, 4.34], [1.09, 5.56, 2.06], [1.93, 10.77, 1.84], [4.92, 0.65, 5.16], [8.63, 3.07, 7.02], [10.48, 3.26, 8.98], [9.18, 3.57, 0.4], [1.28, 2.4, 2.7], [9.08, 6.92, 2.75], [2.83, 2.26, 5.24], [0.19, 1.57, 7.34], [10.15, 0.59, 10.51], [8.74, 9.88, 2.04], [10.4, 5.8, 0.02], [3.55, 3.13, 0.14], [6.42, 4.35, 10.58], [7.32, 10.1, 10.73], [8.16, 7.66, 0.18], [8.38, 6.27, 8.57], [1.03, 10.61, 8.58], [5.42, 6.21, 4.26], [9.93, 5.2, 6.83], [4.57, 3.82, 8.94], [0.93, 2.85, 0.28], [0.61, 8.7, 6.98], [2.38, 0.98, 10.37], [0.67, 8.29, 3.27], [10.63, 8.83, 1.17], [5.52, 8.32, 9.82], [3.6, 6.15, 10.09]], "Ta": [[1.83, 6.57, 3.58], [3.77, 1.93, 9.19], [0.66, 1.66, 9.38], [8.07, 5.79, 6.64], [9.5, 7.03, 9.81], [4.59, 4.76, 0.04], [8.13, 0.1, 3.79], [1.7, 8.98, 1.59], [10.83, 4.29, 1.1], [4.19, 10.21, 6.23], [0.55, 10.66, 6.57], [6.35, 8.12, 0.85], [8.34, 8.98, 6.35], [5.62, 0.52, 1.11], [5.68, 4.68, 3.28], [0.5, 6.68, 6.58]], "Ti": [[5.99, 7.99, 4.49], [2.12, 3.93, 5.45], [10.41, 3.4, 7.2], [1.18, 8.74, 8.89], [2.38, 1.73, 1.3], [6.52, 10.14, 8.92], [9.27, 10.0, 0.14]]}}, "density": {"method": "The volume that VASP's r²SCAN+rVV10 gave after the learned potential's quench.", "known_error": "It was 4% from the measured density (root mean square) in 45 oxide glasses and dense films.", "g_per_cm3": 6.38}, "thermal_conductivity": {"method": "Calculated by the harmonic theory of Allen and Feldman, in r²SCAN+rVV10 without spin, by our plane-wave PAW DFT code. That relaxed the cell's atoms again at its volume, to 0.003 eV/Å, and found its force constants by perturbation theory, at 500 eV and Γ. They were interpolated to 4×4×4 wavevectors, with the long-ranged forces of the Born charges. A mode's diffusivity sums its couplings to the others by the heat flux, and we gave that sum's delta function a Gaussian's standard deviation of 1.2 meV, which is four spacings of the lower half of the modes. The modes have Bose–Einstein statistics, and the structure is frozen at every temperature. Anharmonicity, the long free paths of sound waves, any electrons' heat and a film's interfaces are left out.", "known_error": "It usually reads low, and it failed its check on films. For about 55 bulk oxide glasses at room temperature, it gave a median 0.8 of the measured value, and 0.65 to 1.1 for eight in ten. About a quarter of those were measured as diffusivities, which we multiplied by our own heat capacities. For 19 oxide and nitride films the median was 0.8 too, but that range was 0.5 to 1.6, and it predicted the changes between one laboratory's films no better than assuming none. In–Zn and In–Ga–Zn oxides read 0.45 to 0.75, and no oxide of Hf or Zr could be checked. Other temperatures are nearly unchecked, and the cold values can be much lower still, as Si₃N₄'s was at 100 K.", "cautions": ["Some of these results are doubtful; see the notes after them."], "at_300_k_w_per_m_k": 0.767, "along_x_y_and_z_at_300_k_w_per_m_k": [0.719, 0.784, 0.797], "by_temperature_w_per_m_k": {"100 K": 0.398, "150 K": 0.536, "200 K": 0.636, "250 K": 0.711, "300 K": 0.767, "400 K": 0.841, "500 K": 0.885, "600 K": 0.912}, "notes_on_the_results": {"cautions": ["In this cell, some interpolated modes away from Γ are imaginary, and are left out."]}}, "dielectric_response": {"method": "Perturbation theory in r²SCAN+rVV10 by our DFT code, on a shifted 2×2×2 mesh, with the ions' part from the harmonic modes at Γ. One soft mode can dominate that part in a cell.", "known_error": "These weren't themselves checked against measurements. In 356 oxide cells both constants were a median 2% above those of a method in VASP, whose static constant erred by about 25% against measured oxides. That one was 1.6 to 1.8 times too high for five of nine films with much La or Zr, and only 0.4 to 0.6 of the four highest measured constants, those of Nb₂O₅, SrTa₂O₆, LaLuO₃ and a bismuth borate.", "electronic_dielectric_constant": 4.35, "static_dielectric_constant": 18.0, "mean_born_charges_e": {"Ge": 4.0, "O": -2.37, "Ta": 6.11, "Ti": 5.1}}, "run_times": ["r²SCAN+rVV10 relaxation, perturbation theory with a field and Allen–Feldman sums in our DFT code (101 atoms): 667 s on 16 vCPUs (AMD EPYC)."]}